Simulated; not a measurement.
{"formula": "Sc6Ru5Au", "space_group": "Immm", "property": "electric field gradients and quadrupole couplings", "method": {"name": "r²SCAN", "program": "dft", "known_error": "These runs use's own PAW data, which differ from the ground state's."}, "notes": ["The gradients are for atoms at rest. Vzz is the tensor's principal value of largest size. A coupling is the size of eQVzz/h, for the isotope's tabulated quadrupole moment Q (Stone, IAEA, INDC(NDS)-0833, 2021). A site's number counts its element's sites in the structure's order.", "Spin–orbit coupling is left out, which can move the gradients at and beside Au. In our tests it moved some heavy elements' by next to nothing, and Bi's in Bi₂Se₃ by over half."], "caution": "Some of these results are doubtful; see the notes after them.", "values": {"sites": {"Sc1": {"Vzz_1e21_V_per_m2": 0.51, "asymmetry": 0.7, "isotope": "45Sc", "quadrupole_coupling_size_MHz": 2.69, "highest_NQR_line_MHz": 0.545}, "Sc2": {"Vzz_1e21_V_per_m2": 0.51, "asymmetry": 0.1, "isotope": "45Sc", "quadrupole_coupling_size_MHz": 2.71, "highest_NQR_line_MHz": 0.579}, "Ru1": {"Vzz_1e21_V_per_m2": 8.38, "asymmetry": 0.3, "isotope": "101Ru", "quadrupole_coupling_size_MHz": 93.2, "highest_NQR_line_MHz": 27.5}, "Ru2": {"Vzz_1e21_V_per_m2": -0.7, "asymmetry": 0.5, "isotope": "101Ru", "quadrupole_coupling_size_MHz": 7.74, "highest_NQR_line_MHz": 2.22}, "Ru3": {"Vzz_1e21_V_per_m2": -3.09, "asymmetry": 0.78, "isotope": "101Ru", "quadrupole_coupling_size_MHz": 34.4, "highest_NQR_line_MHz": 9.43}, "Au": {"Vzz_1e21_V_per_m2": 5.14, "asymmetry": 0.25, "Vzz_axis": "along b", "isotope": "197Au", "quadrupole_coupling_size_MHz": 68.0, "highest_NQR_line_MHz": 34.3}}}, "structure": {"cell": {"a": 4.556, "b": 6.456, "c": 13.604}, "sites": [["Sc", "4g", 0, 0.2372, 0], ["Sc", "8l", 0, 0.2566, 0.3287], ["Ru", "2b", 0, 0.5, 0.5], ["Ru", "4i", 0, 0, 0.167], ["Ru", "4j", 0.5, 0, 0.3356], ["Au", "2c", 0.5, 0.5, 0]], "relaxed_in": "r²SCAN", "starting_structure": "a calculated one from the Alexandria database"}, "ground_state": {"method": "r²SCAN", "program": "dft", "energy_above_hull_meV_per_atom": 0, "magnetic_order": "none"}, "notes_on_the_results": {"notes": ["At Au, a coarser mesh of k-points changes the gradient by 9%.", "By Löwdin's projections in the DFT code, Au's d orbitals hold 9.54 electrons, and dxy + dx²−y² − (dxz + dyz)/2 − dz² is 0.00, with z along the axis of Vzz. These counts move charge from anions to cations, so they compare only between sites with like neighbours, and to about 0.03 electron. A positive imbalance makes Vzz more positive, but uneven p orbitals, which aren't counted, often outweigh it.", "The gradient at Au is less sure than the known error says. Those of linear gold(I) were 11 to 38% too small, and those of square-planar gold(III) up to 1.9 mm/s off, most of all where the measured one is near zero.", "At Sc1, Sc2, Ru1, Ru2 and Ru3, a coarser mesh of k-points may change the gradient by up to a quarter, or by 0.04 × 10²¹ V/m² where it is small."]}, "run_times": {"this_property": ["r²SCAN single point with electric field gradients (12 atoms, 960 k-points): 86 s on 4 vCPUs (Intel Xeon).", "r²SCAN single point with electric field gradients on a coarser k-mesh as a check (12 atoms, 480 k-points): 76 s on 4 vCPUs (Intel Xeon).", "r²SCAN single point (12 atoms, 480 k-points): 15 s on 16 vCPUs (AMD EPYC).", "Together these used 15 vCPU-minutes."]}}